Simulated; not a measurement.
{"title": "CCl₄ breaking its C–Cl bond, on bare ZrN(100)", "sort": "an etchant's dissociation", "process": "chemical etching, by neutral molecules or atoms in a vacuum, with no ions, light or solvent", "equation": "the surface + CCl₄(g) → CCl₃ (on 2 Zr) + Cl (on 1 Zr), where the CCl₃ is held only through its Cl, with no bond from its C to the surface", "notation": "A star marks an atom that is bound to the rest of the solid, a dot a dangling bond, and (g) one molecule or atom in the gas.", "surface": "bare ZrN(100).", "molecules": ["CCl₄, carbon tetrachloride"], "series": [{"series": "A molecule breaks one of its bonds on a bare surface (the surface: bare ZrN(100))", "what_changes": "the etchant", "here": "CCl₄"}, {"series": "A molecule breaks one of its bonds on a bare surface (the etchant: CCl₄)", "what_changes": "the surface and its site", "here": "bare ZrN(100)"}], "method": {"slab": "The slab was cut from the bulk crystal, with 4 atomic layers. The lowest 2 are held at the bulk's places. For this record DFT relaxed all but the 52 held atoms of the slab's 104 (Zr₅₂N₅₂), in a periodic cell of 11.67 by 11.67 Å at 90° (1.36 nm²) that is 25 Å high.", "dft": "Plane-wave PAW DFT, with a cutoff of 510 eV (around which the plane waves fade out), a 3×3 mesh of k-points centred on Γ, Gaussian smearing of 0.2 eV and a dipole correction. Each gas is one molecule in a box, at the same cutoff. Structures were converged on r²SCAN+rVV10's own forces, to 0.03 eV/Å unless a doubt says otherwise, by our optimiser, in which a learned potential only chooses the next point. Each energy is then a single point with a search for lower electronic states, magnetic ones included. The values in rev-vdW-DF2 and RPBE are such single points on r²SCAN+rVV10's structures, and not those methods' own minima or saddles. RPBE has no dispersion term, so can put a state that dispersion binds, as it does a large adsorbed molecule, far too high.", "search": "Paths were searched with the potential PET-MAD (PET-MAD-S 1.6, learned from r²SCAN without spin), with D3(BJ) added. From 3 choices of reacting atoms it relaxed 80 poses with the bonds half made, tried to climb from 2 of them to saddles, and drove the bonds from 10 other starts, and found 8 paths, repeats included. The choices were of these sorts: with only Cl drawn to Zr; with Cl drawn to Zr and C to N; with Cl drawn to Zr and C to Zr. One of the lowest paths was then tried in DFT. A lower path, or another reaction altogether, may exist. Any barrier between the gas and the path's start wasn't searched for in DFT. Beside those counts, a second search from 22 new starts, with another learned potential, offered DFT no further path. The lowest product was sought from poses of the whole gas, and then by 562 relaxations in another learned potential, with the fragments set down at random sites or as in like cases' products. DFT relaxed 2 of the forms that those searches gave. The times that are listed leave out those searches' runs on the potentials.", "zero_point_terms": "They are harmonic, from the vibrations of 15 atoms at and around the reacting bonds, with all the others held."}, "known_errors": ["This sort of step hasn't been checked against measurements. Where 17 saddles from the same search were set against experiments, mostly for small molecules on silicon and metals, r²SCAN+rVV10's energy from the gas was off by 0.38 eV on average (70% of their mean size), and too low in 16. In a related check of 14 measured bonds of H, O, Cl and I atoms to metals, r²SCAN+rVV10 overbound by a mean 12% (28% in the four with a halogen), where RPBE erred by 5%.", "In a random 44 steps with a whole barrier, a harder search from another seed moved that by a mean 0.04 eV (3%), and lowered no highest saddle by over 0.05 eV, but in two it found only a barrier 0.3 or 0.5 eV (5 or 48%) higher. Of eight with a partial or stray path, it lowered one by 1.05 eV (75% of those barriers' mean). Of 11 with no barrier, it gave a saddle in one. ", "Energies are electronic ones, extrapolated to no smearing, with no zero-point, thermal or entropy terms and no spin–orbit coupling. They hold for this slab and coverage, and the slab's size wasn't varied for this case."], "doubts": ["Some of these results are doubtful; see the notes after them."], "reacting_bonds": {"mechanism_searched": "One C–Cl bond parts. The halves were drawn towards open atoms of the surface, but are free to end anywhere, or to part further.", "site_and_mechanism": "with Cl drawn to Zr and C to Zr", "bonds_to_break": ["Cl106–C105"], "pairs_that_the_search_drew_together": ["Zr79–Cl106", "Zr80–C105"]}, "outcome": "No barrier was found along this path. DFT followed it downhill to the reacted state. It starts 0.47 eV below the reactants apart, with the gas's nearest atom 3.8 Å from one of the surface's. The lowest product found with no other bond of the gas parted is CCl₃ (on 3 Zr) + Cl (on 1 Zr). Off the path, one of the potential's adsorbed complexes fell in DFT to CCl₂ (on 2 Zr) + Cl (on 1 Zr) + Cl (on 2 Zr), for a lower reaction energy, of -6.57 eV in r²SCAN+rVV10, which includes any change in the surface's own bonds.", "values": [{"quantity": "barrier from the path's start to its end", "definition": "No saddle was found, in r²SCAN+rVV10. The other methods didn't test that.", "eV": {"r²SCAN+rVV10": 0.0}}, {"quantity": "reaction energy", "definition": "The energy of the path's end less that of the reactants apart. It's negative where the step releases energy. The product is the minimum in which this path ends, and may not be the lowest.", "eV": {"r²SCAN+rVV10": -4.51, "rev-vdW-DF2": -3.84, "RPBE": -3.02}, "agreement": "The slab's 2 methods with dispersion agree on the sign, and span 0.67 eV, or 15% of r²SCAN+rVV10's value. RPBE, without dispersion, has the same sign as r²SCAN+rVV10.", "zero_point_term_to_add_eV": {"r²SCAN+rVV10": -0.05}}, {"quantity": "reaction energy to the lowest product found", "definition": "The energy of the same bond's splitting, to the lowest product of a separate search over sites and conformers, which a learned potential proposed and DFT relaxed. No path to that product was calculated. This case's series take this value. In it C105 is bonded to Cl109, Cl107, Cl108 and Zr86; Cl106 is bonded to Zr79.", "eV": {"r²SCAN+rVV10": -5.55, "rev-vdW-DF2": -4.85, "RPBE": -3.89}, "agreement": "The slab's 2 methods with dispersion agree on the sign, and span 0.70 eV, or 13% of r²SCAN+rVV10's value. RPBE, without dispersion, has the same sign as r²SCAN+rVV10."}], "notes": ["rev-vdW-DF2's values are less sure, since the program warned of the path's end (density in vacuum).", "RPBE's values are less sure, since the program warned of the path's end (density in vacuum)."], "states": {"about": "All of these are r²SCAN+rVV10's, unless a key names another method. An atom's number is its place in the cell, and a bonded neighbour is any atom within about 1.3 times the sum of the covalent radii, which at a saddle can be a mere contact. Energies count from the surface before the step, with any arriving gas far away. Where a molecule has no bound empty level, its LUMO is a state of its box. A d band's centre is taken from 10 eV below the Fermi level to 5 eV above. The dipole is the whole cell's, and is positive where its positive end is on top.", "in_order": [{"state": "the surface before the step", "is": "a minimum", "bonded_neighbours_Å": {"Zr79": "N66 2.17, N92 2.29, N104 2.29, N102 2.29, N101 2.29", "Zr80": "N67 2.17, N92 2.29, N102 2.29, N93 2.29, N94 2.29"}, "bader_charges_e": {"Zr79": 1.99, "Zr80": 1.99}, "work_function_eV": 2.3, "d_band_centres_from_the_fermi_level_eV": {"Zr79": 0.78, "Zr80": 0.78}, "dipole_e_Å": 0.32}, {"state": "the arriving gas", "is": "a molecule of CCl₄", "lengths_Å": {"Cl106–C105": 1.77}, "bonded_neighbours_Å": {"C105": "Cl107 1.77, Cl108 1.77, Cl106 1.77, Cl109 1.77", "Cl106": "C105 1.77"}, "bader_charges_e": {"C105": 0.54, "Cl106": -0.13}, "homo_lumo_gap_eV": {"r²SCAN+rVV10": 5.31}}, {"state": "the path's start", "is": "no minimum, but the point from which DFT's free relaxation began, as the potential's search placed it", "energy_eV": -0.47, "lengths_Å": {"Cl106–C105": 1.87, "Zr79–Cl106": 4.24, "Zr80–C105": 4.93}}, {"state": "the path's end", "is": "a minimum", "energy_eV": -4.51, "lengths_Å": {"Cl106–C105": 3.29, "Zr79–Cl106": 3.89, "Zr80–C105": 4.12}, "bonded_neighbours_Å": {"Zr79": "N66 2.16, N104 2.27, N101 2.29, N92 2.29, N102 2.29", "Zr80": "N94 2.29, N93 2.29, N102 2.30, N92 2.31, N67 2.34, Cl106 2.47", "C105": "Cl108 1.75, Cl107 2.05, Cl109 2.08", "Cl106": "Zr80 2.47"}, "bader_charges_e": {"Zr79": 2.05, "Zr80": 2.21, "C105": 0.26, "Cl106": -0.73, "sum over the atoms from the gas": -1.58}, "work_function_eV": 3.68, "dipole_e_Å": -0.74, "other_bonds_since_the_reactants": "Zr80–Cl106, Zr82–Cl109 and Zr86–Cl107 formed"}]}, "structures": {"about": "Positions in Å of the reacting groups and the atoms that hold them, with the vacuum along +z. The minima and saddles are r²SCAN+rVV10's. The slab is periodic in its plane, so two bonded atoms may be printed a cell apart.", "the path's start": "N66 9.87 8.98 10.62; N67 11.67 11.67 10.63; Zr79 9.87 8.97 12.80; Zr80 11.67 11.66 12.81; Zr82 10.77 4.49 12.78; Zr86 13.46 14.36 12.79; N92 12.12 9.42 12.91; N93 13.91 12.12 12.92; N94 11.22 13.91 12.92; N101 7.63 8.53 12.92; N102 9.42 11.22 12.91; N104 10.32 6.73 12.92; C105 11.80 11.87 17.73; Cl106 11.11 10.68 16.48; Cl107 13.58 11.94 17.56; Cl108 11.36 11.33 19.37; Cl109 11.10 13.50 17.41", "the path's end": "N66 9.88 8.98 10.62; N67 11.67 11.67 10.66; Zr79 9.87 8.98 12.79; Zr80 11.67 11.66 13.00; Zr82 10.77 4.51 12.88; Zr86 13.46 14.37 12.89; N92 12.12 9.40 12.81; N93 13.91 12.11 12.86; N94 11.22 13.90 12.85; N101 7.63 8.54 12.92; N102 9.41 11.22 12.84; N104 10.33 6.76 12.88; C105 11.34 14.45 16.02; Cl106 11.62 11.23 15.44; Cl107 13.34 14.47 15.53; Cl108 11.37 14.48 17.76; Cl109 10.86 16.42 15.51"}, "notes_on_the_results": {"doubts": ["The program warned of the electronic state or energy of the lowest product (density in vacuum).", "The program warned of the lowest product in rev-vdW-DF2 (density in vacuum).", "The program warned of the lowest product in RPBE (density in vacuum).", "The program warned of the electronic state or energy of the path's start (density in vacuum).", "The program warned of the electronic state or energy of the path's end (density in vacuum)."]}, "run_times": ["search for the step's paths with the learned potential PET-MAD and D3(BJ) (109 atoms): 708 s on 16 vCPUs (AMD EPYC).", "starts for a second search with the learned potential PET-MAD and D3(BJ) (109 atoms): 484 s on 8 vCPUs (AMD EPYC).", "searches for saddles and their ends with a learned potential, and not DFT (109 atoms): 26 s on one shared H100.", "r²SCAN+rVV10 relaxation, with the learned potential PET-MAD choosing the steps, 4 runs (104 to 109 atoms): 282 to 1,585 s each on 16 vCPUs (AMD EPYC, AMD EPYC 9755, Intel Xeon).", "r²SCAN+rVV10 single point, with a search for lower electronic states, 6 runs (104 to 109 atoms): 1,244 to 2,736 s each on 16 vCPUs (AMD EPYC, AMD EPYC 9755, Intel Xeon).", "r²SCAN+rVV10 relaxation of a molecule in the DFT code, with the learned potential PET-MAD choosing the steps (5 atoms): 13 s on 8 vCPUs (AMD EPYC).", "r²SCAN+rVV10 single point of a molecule in the DFT code, with a search for lower electronic states (5 atoms): 16 s on 8 vCPUs (AMD EPYC).", "r²SCAN+rVV10 search for saddles and their ends in the DFT code, with the learned potential PET-MAD choosing the steps (109 atoms): 1,262 s on 16 vCPUs (AMD EPYC).", "rev-vdW-DF2 single point, with a search for lower electronic states, 3 runs (104 to 109 atoms): 386 to 1,020 s each on 16 vCPUs (AMD EPYC, AMD EPYC 9755, Intel Xeon).", "RPBE single point, with a search for lower electronic states, 3 runs (104 to 109 atoms): 436 to 666 s each on 16 vCPUs (AMD EPYC, AMD EPYC 9755).", "rev-vdW-DF2 single point of a molecule in the DFT code, with a search for lower electronic states (5 atoms): 15 s on 8 vCPUs (AMD EPYC).", "RPBE single point of a molecule in the DFT code, with a search for lower electronic states (5 atoms): 16 s on 8 vCPUs (Intel Xeon).", "r²SCAN+rVV10 force constants by finite differences in the DFT code, 2 runs (104 to 109 atoms): 2,094 to 4,694 s each on 16 vCPUs (AMD EPYC).", "r²SCAN+rVV10 force constants by finite differences in the DFT code (5 atoms): 65 s on 8 vCPUs (AMD EPYC)."]}